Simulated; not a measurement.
{"formula": "Ag3CoPd3O8", "space_group": "C2/m", "property": "magnetic ground state among collinear orders", "method": {"name": "r²SCAN+U (U = 2.3 eV on Co)", "program": "dft", "known_error": "On oxides and halides with a U in our tests, it told rightly whether a magnet has a net moment or is an antiferromagnet in 158 of 184, missed measured ordered moments by 0.3 μB on average, and gave an order to 10 of 11 that really have none. Its competing phases and elements may have used any of our builds. Put on one zero, their energies agreed within 0.13 meV per atom in nine of ten, but about one magnetic run in fifty ended in another state."}, "notes": ["The moments are spins alone, and a site's is that within a sphere whose radius is about 0.4 of its atom's shortest bond.", "A label such as Pd1 counts that element's sites, in the structure's order.", "The polarisation is averaged over about 0.1 eV."], "caution": "Some of these results are doubtful; see the notes after them.", "values": {"magnetic_order": "ferromagnetic", "kind_of_order_is_decided_in_this_method": true, "net_moment_μB_per_formula_unit": 1.18, "magnetisation_T": 0.075, "site_moments_μB": {"Pd1": -0.16, "Pd2": 0.41, "O1": 0.17, "O2": 0.04}, "spin_polarisation_at_fermi_level_percent": 9, "list_of_orders": [{"order": "parallel spins", "energy_meV_per_magnetic_atom": 0}, {"order": "no moments", "energy_meV_per_magnetic_atom": 38}, {"order": "parallel spins on Co with Pd2 opposed (3.0 μB on Co and 0.4 μB on only 2/3 of the Pd)", "energy_meV_per_magnetic_atom": 549}]}, "structure": {"cell": {"a": 10.578, "b": 6.053, "c": 6.413, "beta": 116.08}, "sites": [["Ag", "2a", 0, 0, 0], ["Ag", "4e", 0.25, 0.25, 0], ["Co", "2c", 0, 0, 0.5], ["Pd", "2d", 0, 0.5, 0.5], ["Pd", "4f", 0.25, 0.25, 0.5], ["O", "4i", 0.1976, 0, 0.7084], ["O", "4i", 0.2878, 0, 0.3236], ["O", "8j", 0.0356, 0.2299, 0.3274]], "relaxed_in": "r²SCAN+U (U = 2.3 eV on Co)", "starting_structure": "a calculated one from the Alexandria database"}, "ground_state": {"method": "r²SCAN+U", "program": "dft", "energy_above_hull_meV_per_atom": 123}, "notes_on_the_results": {"notes": ["By their coarse meshes of k-points, the list's energies can be several meV off.", "This is the lowest state found from 23 collinear starts. The list's distances and energies, per magnetic atom, are from rougher runs with fewer k-points, on the structure relaxed from parallel spins. With the two compared states relaxed and with the full k-points, the best other state lies 22 meV per magnetic atom higher. The list leaves out further states, from +552 up. The atoms that count as magnetic here are 2/3 of the Pd.", "A run that starts from free atoms' orbitals, with high parallel spins, ends instead in another metallic state with moments of 1.8 μB. That lies 57 meV per atom above the lowest state that a search of the orbitals finds, with both on a starting guess that a learned potential had relaxed and DFT hadn't.", "The crystal comes out as a metal with its U, which suits insulators: a U favours moments, and an order of charges or orbitals that would open a gap can be missed."]}}